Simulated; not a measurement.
{"formula": "Sc4PdAl", "space_group": "F-43m", "property": "magnetic ground state among collinear orders", "method": {"name": "r²SCAN", "program": "dft", "known_error": "On metals with no moment on V to Ni or in an f shell in our tests, it told rightly whether a magnet has a net moment or is an antiferromagnet in 4 of 7, gave moments to 7 of 18 that have no magnetic order, and made weak magnets' moments several times too large. Its competing phases and elements may have used any of our builds. Put on one zero, their energies agreed within 0.13 meV per atom in nine of ten, but about one magnetic run in fifty ended in another state."}, "notes": ["The moments are spins alone, and a site's is that within a sphere whose radius is about 0.4 of its atom's shortest bond.", "A label such as Sc1 counts that element's sites, in the structure's order.", "The polarisation is averaged over about 0.1 eV."], "caution": "Some of these results are doubtful; see the notes after them.", "structure": {"cell": {"a": 12.678}, "sites": [["Sc", "16e", 0.1084, 0.1084, 0.1084], ["Sc", "24f", 0.3154, 0, 0], ["Sc", "24g", 0.5582, 0.25, 0.25], ["Pd", "16e", 0.8966, 0.8966, 0.8966], ["Al", "16e", 0.3315, 0.3315, 0.3315]], "relaxed_in": "r²SCAN", "starting_structure": "a calculated one from the Alexandria database"}, "values": {"magnetic_order": "ferromagnetic", "kind_of_order_is_decided_in_this_method": true, "net_moment_μB_per_formula_unit": 0.86, "magnetisation_T": 0.079, "site_moments_μB": {"Sc1": 0.09, "Sc2": 0.2, "Sc3": 0.04}, "spin_polarisation_at_fermi_level_percent": 39, "list_of_orders": [{"order": "parallel spins", "energy_meV_per_magnetic_atom": 0}, {"order": "another order (0.2 μB on only half of the Sc)", "energy_meV_per_magnetic_atom": 7.1}, {"order": "no moments", "energy_meV_per_magnetic_atom": 9.0}]}, "ground_state": {"method": "r²SCAN", "program": "dft", "energy_above_hull_meV_per_atom": 8}, "notes_on_the_results": {"notes": ["By their coarse meshes of k-points, the list's energies can be several meV off.", "DFT often gives a metal weak moments that the real one lacks, so this one's may not be real.", "This is the lowest state found from nine collinear starts. The list's distances and energies, per magnetic atom, are from rougher runs with fewer k-points, on the structure relaxed from parallel spins. With the full k-points, and relaxed only where that promised a gain, the best other state lies 7.0 meV per magnetic atom higher. The atoms that count as magnetic here are 3/8 of the Sc."]}}